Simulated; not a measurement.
{"formula": "Au2ZnAl", "space_group": "Cm", "property": "optical response and colour of a metal", "method": {"name": "r²SCAN", "program": "dft", "known_error": "In our tests on 21 metals, its reflectance near 633 nm missed the measured one by 4 percentage points in the median, but by 19 to 28 in copper, TiN and AuAl₂, and in an earlier test by 38 in VN."}, "notes": ["The spectrum is that of independent particles, without local fields or spin–orbit coupling. The free electrons' damping isn't calculated, but taken as 0.1 eV. The transitions between bands are smeared by 0.1 eV, and their lifetimes, which would smooth peaks and dips, are left out.", "A reflectance is a flat surface's at normal incidence, and the colour is that of its mirror reflection in daylight. They and ε are means over polarisations. The film is free-standing and has that mean ε, and the sunlight is AM1.5G. The sphere is far smaller than the wavelength, and a value for a range is a mean over photon energy.", "r²SCAN puts the filled d bands of Au too high, so any transitions from them begin too low, in a true metal by some tenths of an eV.", "The lowest plasmon is taken as the first energy at which ε₁ rises through zero with an ε₂ under 2, or under 5 if that zero is sharp."], "caution": "The crystal's structure or ground state is in some doubt; see the notes after the results.", "structure": {"cell": {"a": 9.097, "b": 3.325, "c": 4.4, "beta": 104.63}, "sites": [["Au", "2a", 0, 0, 0], ["Au", "2a", 0.2354, 0, 0.6451], ["Zn", "2a", 0.4927, 0, 0.4886], ["Al", "2a", 0.7384, 0, 0.1532]], "relaxed_in": "r²SCAN", "starting_structure": "a calculated one from the Alexandria database"}, "values": {"unscreened_plasma_energy_of_free_electrons_eV": 7.21, "least_unscreened_plasma_energy_over_polarisations_eV": 5.74, "polarisation_of_plasmon_and_onset": "in the direction in which the crystal conducts best", "lowest_plasmon_eV": null, "interband_onset_eV": null, "reflectance_percent": {"450 nm": 65, "550 nm": 68, "633 nm": 75, "650 nm": 76}, "permittivity_at_633_nm": {"ε1": -19, "ε2": 18}, "interband_ε2": {"0.5 eV": 40, "0.75 eV": 53, "1 eV": 39, "1.25 eV": 39, "1.5 eV": 39, "2 eV": 16, "3 eV": 13, "5 eV": 4.2}, "plasmonic_quality_−ε1/ε2_at_633_nm": 1.1, "colour_CIELAB": {"L*": 87, "a*": 3, "b*": 3, "C*": 4}, "sunlight_absorbed_by_an_opaque_piece_percent": 27, "daylight_through_a_10_nm_film_percent": 24, "width_of_hyperbolic_range_eV": 0.0, "absorption_of_a_small_sphere_in_water_um2_per_um3": {"400 to 700 nm": 13, "700 to 1350 nm": 2.8}, "mean_interband_ε2_from_800_to_2500_nm": 42}, "ground_state": {"method": "r²SCAN", "program": "dft", "energy_above_hull_meV_per_atom": 39, "magnetic_order": "none"}, "notes_on_the_results": {"notes": ["The free electrons' plasma energy is 7.21 eV (8.2 nearly perpendicular to the ab plane, 7.5 along b and 5.7 at 7° from a). The plasmon is given for light polarised in the direction in which the crystal conducts best. That polarisation's ε₁ first rises through zero at 12.07 eV, but with an ε₂ of 2.0 that is too damped to count as a plasmon. With such a loss a zero counts only if its width is under a fifth of its energy, and this one's width is more than that energy. That polarisation has no plasmon up to 21 eV.", "Up to 8 eV, the mean ε₂ of the transitions between bands has a local peak of 54 at 0.7 eV. For light polarised in the direction in which the crystal conducts best, the ε₂ of the transitions between bands is already over 1 at 0.3 eV, the lowest energy that is looked at, so no onset is given.", "At 633 nm, by axis, ε is −26 + 19i at 40° from c, −25 + 15i along b and −6.0 + 19i at 26° from a. Depending on the polarisation, the reflectance runs from 61 to 82%, a contrast of 21 points.", "The absorption of a small sphere of it in water has no strong, clear peak between 0.5 and 5 eV, but rises to 120 μm² per μm³ by 5 eV. The sphere's plasmon needs ε₁ near −3.5 and a small ε₂.", "From 1.01 eV to 1.47 eV, ε₁ is negative for one polarisation and positive for another, and that is the widest of several such stretches. But to count as hyperbolic it has to be larger in size than ε₂ in both, and no such range is 0.05 eV wide. Within that stretch it comes nearest at 1.20 eV, where ε is −41 + 34i nearly perpendicular to the ab plane and 11 + 37i at 6° from a.", "The remaining notes are on the crystal's structure and ground state.", "Another structure of this formula, one from Alexandria in space group P4mm, lies 27 meV per atom below the crystal."]}, "run_times": {"this_property": ["r²SCAN single point with independent-particle optics (4 atoms, 960 k-points, 480-point k-mesh for the optics, 49 bands, k·p interpolation between the k-points): 78 s on 4 vCPUs (Intel Xeon)."]}}